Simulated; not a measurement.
{"formula": "Li2MgSi", "space_group": "P-43m", "property": "effective masses", "method": {"name": "r²SCAN without spin–orbit coupling or phonons, as the bare bands' conductivity masses, averaged over each edge's carriers at 300 K", "program": "The DFT code and BoltzTraP2 26.3.1", "known_error": "In our tests against HSE06 with spin–orbit coupling, r²SCAN's mean masses were 8% off for the electrons of 12 semiconductors and 13% off for the holes of nine, which were mostly too light."}, "notes": ["The distance to the next band is the least at one k-point, among the states within 0.1 eV of the edge.", "Coordinates of k are in the reciprocal axes of the conventional cell.", "The remaining notes are on the crystal's structure and ground state.", "A real form can lie above another if it is made at high pressure or temperature. DFT can also misrank two forms, as r²SCAN puts rutile above anatase, and hcp Co above bcc."], "caution": "The crystal's structure or ground state is in some doubt; see the notes after the results.", "structure": {"cell": {"a": 6.348}, "sites": [["Li", "1a", 0, 0, 0], ["Li", "3d", 0.5, 0, 0], ["Li", "4e", 0.227, 0.227, 0.227], ["Mg", "1b", 0.5, 0.5, 0.5], ["Mg", "3c", 0, 0.5, 0.5], ["Si", "4e", 0.7526, 0.7526, 0.7526]], "relaxed_in": "r²SCAN", "starting_structure": "a calculated one from the Materials Project"}, "values": {"electron_mass_mₑ": 0.5, "electron_density_of_states_mass_mₑ": 1.5, "effective_density_of_conduction_states_at_300_K_per_cm3": 4.5e+19, "conduction_bottom_at": "Γ", "distance_to_the_next_conduction_band_eV": 0.0, "hole_mass_mₑ": 0.28, "hole_density_of_states_mass_mₑ": 2.0, "effective_density_of_valence_states_at_300_K_per_cm3": 7.1e+19, "valence_top_at": "near k = (0.2, 0.2, 0)", "distance_to_the_next_valence_band_eV": 0.02}, "ground_state": {"method": "r²SCAN", "program": "dft", "energy_above_hull_meV_per_atom": 7, "magnetic_order": "none"}, "notes_on_the_results": {"notes": ["Three bands meet at the conduction bottom.", "The remaining notes are on the crystal's structure and ground state.", "The crystal lies 7 meV per atom above another structure of this formula, one from our own calculations in space group P6_3mc.", "In r²SCAN, a gap as narrow as this crystal's is often half the real one, or less."]}, "run_times": {"this_property": ["r²SCAN single point with band energies, 2 runs (16 atoms, 5×5×5 k-mesh): 7 s (bands at 1 k-point) and 10 s (bands at 19 k-points) on 4 vCPUs (AMD EPYC).", "r²SCAN single point with band energies, 5 runs (16 atoms, 5×5×5 k-mesh): from 7 s (bands at 242 k-points) to 15 s (bands at 320 k-points) on 16 vCPUs (AMD EPYC), summing to 56 s.", "BoltzTraP2, band interpolation and Boltzmann transport (16 atoms, 6 bands, 572 irreducible k-points): 13 s on 4 vCPUs (AMD EPYC).", "Together these used 17 vCPU-minutes."]}}